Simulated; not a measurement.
{"formula": "In3PuS6", "space_group": "P2_1/m", "property": "orbital make-up of the electronic states", "method": {"name": "r²SCAN, with Löwdin's projections of the states", "program": "our DFT code", "known_error": "In our tests on 61 crystals, our DFT code and VASP agreed within 0.05 eV on a centre and 1 point on a share nine times in ten, but another choice of orbitals often changes a share by 10 to 60% of itself, and typically moves a centre by 0.1 eV, or by 0.3 for an early metal's d and 0.7 for a metal's p."}, "notes": ["Our DFT code projects the states on free atoms' orbitals, made orthogonal by Löwdin's method, and our own script averages over energy, so counts and shares are approximate.", "A shell's centre is the mean energy of the middle 80% of its filled states, over all its element's atoms, and its marks are the means around their 10% and 90% points. Its count includes its share of the bonds, so a formally empty shell has one too.", "Energies are from the valence-band top, and states are counted down to −12 eV, or −17 for In 5s, In 5p, Pu 6d and S 3p. A shell may have gaps between its marks, so its centre is a mean and needn't be a level. Weight in a distant band can pull a mark far out, and the centre too.", "In reality the 5f states of Pu are much changed by spin–orbit coupling and by correlation, which are left out, so their figures are only a rough guide.", "The shares of the highest filled and the lowest empty state are means over any states that are degenerate with them. Those within 0.3 eV can differ, since a flatter band nearby can outweigh that state.", "The rest of the states lies in shells that aren't named, such as most elements' outer s, or in no orbital, as between the atoms. Most metals' empty p shells aren't projected on, so their neighbours' counts and shares take in part of that weight.", "The d shell of Pu is wide enough to take in part of the neighbours' states, so its weight in the filled states can be too high.", "These states are calculated without spin–orbit coupling, which would split In 5p.", "The remaining notes are on the crystal's structure and ground state.", "A partly filled 5f shell has several states in r²SCAN, and a calculation can end in one that is up to 0.1 eV per atom above the lowest, with another gap and another ranking of the magnetic orders.", "r²SCAN puts the filled 5f levels of plutonium too high and the empty ones too low, so the real gap may be much wider than r²SCAN's.", "The ground state's two gaps alone don't show whether spin–orbit coupling has inverted the bands.", "With spin–orbit coupling a gap in r²SCAN is usually too narrow, unless the bands are inverted, so it needn't be nearer the real one than the gap without.", "r²SCAN can choose the wrong magnetic order, or give one to a crystal that really has none."], "caution": "The crystal's structure or ground state is in some doubt; see the notes after the results.", "values": {"filled_shells": {"In 5s": {"electrons_per_atom": 0.9, "centre_eV": -6.66, "lower_mark_eV": -13.0, "upper_mark_eV": -3.9}, "In 5p": {"electrons_per_atom": 1.5, "centre_eV": null, "lower_mark_eV": null, "upper_mark_eV": -2.5}, "Pu 6d": {"electrons_per_atom": 2.0, "centre_eV": null, "lower_mark_eV": null, "upper_mark_eV": -1.7}, "Pu 5f": {"electrons_per_atom": 5.3, "centre_eV": -0.83, "lower_mark_eV": -2.2, "upper_mark_eV": -0.1}, "S 3p": {"electrons_per_atom": 4.6, "centre_eV": -3.02, "lower_mark_eV": -5.7, "upper_mark_eV": -1.4}}, "shares_within_0.3_eV_of_the_valence_band_top_percent": {"Pu 5f": 88, "S 3p": 9, "Pu 6d": 1, "In 5p": 1, "the rest": 1}, "shares_within_0.3_eV_of_the_conduction_band_bottom_percent": {"Pu 5f": 86, "S 3p": 7, "Pu 6d": 3, "In 5s": 2, "In 5p": 1, "the rest": 2}, "shares_of_the_highest_filled_state_percent": {"Pu 5f": 87, "S 3p": 11, "Pu 6d": 1, "the rest": 1}, "shares_of_the_lowest_empty_state_percent": {"Pu 5f": 80, "S 3p": 7, "In 5s": 6, "Pu 6d": 5, "In 5p": 1, "the rest": 2}, "other_spins_edge_below_the_valence_band_top_eV": 0.88, "other_spins_edge_above_the_conduction_band_bottom_eV": 0.17, "top_and_bottom_have_opposite_spins": false}, "structure": {"cell": {"a": 10.899, "b": 3.89, "c": 11.284, "beta": 112.35}, "sites": [["In", "2e", 0.0175, 0.25, 0.2979], ["In", "2e", 0.4036, 0.25, 0.8306], ["In", "2e", 0.6655, 0.25, 0.5593], ["Pu", "2e", 0.7967, 0.25, 0.947], ["S", "2e", 0.0376, 0.25, 0.8957], ["S", "2e", 0.2403, 0.25, 0.2596], ["S", "2e", 0.4134, 0.25, 0.0729], ["S", "2e", 0.4387, 0.25, 0.6039], ["S", "2e", 0.7598, 0.25, 0.205], ["S", "2e", 0.8954, 0.25, 0.5485]], "relaxed_in": "r²SCAN", "starting_structure": "a calculated one from the Alexandria database"}, "ground_state": {"method": "r²SCAN", "program": "our DFT code", "energy_above_hull_meV_per_atom": 34, "magnetic_order": "ferromagnetic", "kind_of_order_is_decided_in_this_method": false}, "notes_on_the_results": {"notes": ["Part of In 5p lies far down, among the s bands, which pull its lower mark down to −13.4 eV, and can pull its centre too, which comes out at −6.63 eV, so neither is given as a value.", "Part of Pu 6d lies far down, among the s bands, which pull its lower mark down to −12.9 eV, and can pull its centre too, which comes out at −5.38 eV, so neither is given as a value.", "The remaining notes are on the crystal's structure and ground state.", "The ground state's moments on plutonium are the spins alone, without the orbital moments that spin–orbit coupling brings. The real moments on plutonium, and their order, may be quite different, or they may vanish.", "The magnetic order is undecided, since an order that lay near or below parallel spins in rougher runs has no final run on this structure.", "A distortion to a lower symmetry shifts atoms by up to 0.03 Å, which is averaged out in the structure that is given."]}, "run_times": {"this_property": ["Our DFT code, r²SCAN single point with density of states (80 atoms, 3×3×3 k-mesh, 144-point k-mesh for the density of states, spin-polarised): 49 min on 16 vCPUs (AMD EPYC)."]}}